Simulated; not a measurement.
{"series": "The ions of MnCl(CO)ₙ, in the gas", "what_changes": "the number of CO ligands, n", "about": "These values are gathered from the members' own records, and the series may have further members that aren't given here. A pair of members is compared in the methods that have both. The methods disagree on it if two put it in opposite orders, each by more than any stated margin, and it's otherwise too close to tell if one is within that margin. Signs are counted likewise. A percentage is null where the mean size is within the margin. Agreement between methods doesn't show that they're right.", "quantities": [{"quantity": "the vertical ionisation energy, in eV", "methods_and_checks": ["Single points in PySCF, in a triple-zeta basis with diffuse functions (quadruple zeta for CCSD(T)), on ωB97X-D3(BJ) structures, with a shared spin–orbit shift and, unless the value is vertical, zero-point energy. A member may never have been made. The check that follows covers only the members that are marked as within it. On 24 measured vertical ionisation energies of transition metals' compounds (d⁰ and d¹⁰ halides and oxides, metallocenes and two carbonyls), ωB97M-V is off by a mean of 0.22 eV (2.3%), which passes the limit of 5% that was set beforehand, as do its trends."], "members": [{"member": "MnCl", "ωB97M-V": 7.9, "PBE0-D3(BJ)": 8.01, "r²SCAN-D4": 8.1, "B2GP-PLYP-D3(BJ)": 7.96, "CCSD(T)": 8.03}, {"member": "MnCl(CO)", "note": "In the reference determinant of CCSD(T), MnCl(CO) is a mixture of spins (⟨S²⟩ is 6.62, against 6.00 for a pure quintet), which makes CCSD(T) and B2GP-PLYP-D3(BJ) less sure.", "ωB97M-V": 7.68, "PBE0-D3(BJ)": 7.76, "r²SCAN-D4": 7.84, "B2GP-PLYP-D3(BJ)": 7.35, "CCSD(T)": 7.44}, {"member": "MnCl(CO)2", "note": "In the reference determinant of B2GP-PLYP-D3(BJ), MnCl(CO)2 is a mixture of spins (⟨S²⟩ is 6.59, against 6.00 for a pure quintet), which makes B2GP-PLYP-D3(BJ) less sure.", "ωB97M-V": 7.49, "PBE0-D3(BJ)": 7.66, "r²SCAN-D4": 7.82, "B2GP-PLYP-D3(BJ)": 7.21, "CCSD(T)": 7.23}, {"member": "MnCl(CO)3", "note": "The double hybrid lies 0.68 eV outside the other functionals' range for this value. Either side may be wrong, as where one determinant describes a species badly.", "ωB97M-V": 9.24, "PBE0-D3(BJ)": 9.3, "r²SCAN-D4": 9.39, "B2GP-PLYP-D3(BJ)": 10.08, "CCSD(T)": 9.49}, {"member": "MnCl(CO)4", "note": "The double hybrid lies 0.79 eV outside the other functionals' range for this value. Either side may be wrong, as where one determinant describes a species badly.", "ωB97M-V": 8.9, "PBE0-D3(BJ)": 8.9, "r²SCAN-D4": 9.0, "B2GP-PLYP-D3(BJ)": 9.79}, {"member": "MnCl(CO)5", "note": "The double hybrid lies 0.77 eV outside the other functionals' range for this value. Either side may be wrong, as where one determinant describes a species badly.", "ωB97M-V": 8.75, "PBE0-D3(BJ)": 8.77, "r²SCAN-D4": 8.87, "B2GP-PLYP-D3(BJ)": 9.64}], "agreement": {"margin": 0.05, "all methods": {"on_each_member's_sign": {"agree": 6, "disagree": 0}, "on_each_pair's_order": {"agree": 14, "disagree": 0, "too_close_to_tell": 1}}, "PBE0-D3(BJ) against ωB97M-V": {"on_each_member's_sign": {"agree": 6, "disagree": 0}, "on_each_pair's_order": {"agree": 15, "disagree": 0}, "mean_difference": 0.0733, "mean_absolute_difference_as_percent_of_the_mean_size": 0.9, "mean_absolute_difference_in_changes_between_members_as_percent_of_their_mean_size": 8.6}, "r²SCAN-D4 against ωB97M-V": {"on_each_member's_sign": {"agree": 6, "disagree": 0}, "on_each_pair's_order": {"agree": 14, "disagree": 0, "too_close_to_tell": 1}, "mean_difference": 0.177, "mean_absolute_difference_as_percent_of_the_mean_size": 2.1, "mean_absolute_difference_in_changes_between_members_as_percent_of_their_mean_size": 10.6}, "B2GP-PLYP-D3(BJ) against ωB97M-V": {"on_each_member's_sign": {"agree": 6, "disagree": 0}, "on_each_pair's_order": {"agree": 15, "disagree": 0}, "mean_difference": 0.345, "mean_absolute_difference_as_percent_of_the_mean_size": 6.6, "mean_absolute_difference_in_changes_between_members_as_percent_of_their_mean_size": 78.4}, "CCSD(T) against ωB97M-V": {"on_each_member's_sign": {"agree": 4, "disagree": 0}, "on_each_pair's_order": {"agree": 6, "disagree": 0}, "mean_difference": -0.03, "mean_absolute_difference_as_percent_of_the_mean_size": 2.7, "mean_absolute_difference_in_changes_between_members_as_percent_of_their_mean_size": 34.7}}}, {"quantity": "the adiabatic ionisation energy, in eV", "methods_and_checks": ["Single points in PySCF, in a triple-zeta basis with diffuse functions (quadruple zeta for CCSD(T)), on ωB97X-D3(BJ) structures, with a shared spin–orbit shift and, unless the value is vertical, zero-point energy. A member may never have been made. Each ion has the lowest form that any start reached. Other isomers weren't searched for, and may lie lower. The check that follows covers only the members that are marked as within it. On 23 measured adiabatic ionisation energies of transition metals' compounds (small oxides, carbonyls, Cp compounds and three monofluorides), ωB97M-V is off by a mean of 0.22 eV (2.9%), which passes the limit of 5% that was set beforehand, as do its trends."], "members": [{"member": "MnCl", "ωB97M-V": 7.76, "PBE0-D3(BJ)": 7.86, "r²SCAN-D4": 7.93, "B2GP-PLYP-D3(BJ)": 7.85, "CCSD(T)": 7.89}, {"member": "MnCl(CO)", "note": "In the reference determinant of CCSD(T), MnCl(CO) is a mixture of spins (⟨S²⟩ is 6.62, against 6.00 for a pure quintet), which makes CCSD(T) and B2GP-PLYP-D3(BJ) less sure.", "ωB97M-V": 7.13, "PBE0-D3(BJ)": 7.28, "r²SCAN-D4": 7.49, "B2GP-PLYP-D3(BJ)": 6.83, "CCSD(T)": 6.96}, {"member": "MnCl(CO)2", "note": "In the reference determinant of B2GP-PLYP-D3(BJ), MnCl(CO)2 is a mixture of spins (⟨S²⟩ is 6.59, against 6.00 for a pure quintet), which makes B2GP-PLYP-D3(BJ) less sure.", "ωB97M-V": 6.92, "PBE0-D3(BJ)": 7.18, "r²SCAN-D4": 7.5, "B2GP-PLYP-D3(BJ)": 6.68, "CCSD(T)": 6.77}, {"member": "MnCl(CO)3", "note": "ωB97M-V is 0.49 eV from CCSD(T) for this value, so the main value is unsure. CCSD(T) is unsure, since its triples move it by 1.56 eV for this value.", "ωB97M-V": 6.77, "PBE0-D3(BJ)": 7.18, "r²SCAN-D4": 8.36, "B2GP-PLYP-D3(BJ)": 7.71, "CCSD(T)": 7.26}, {"member": "MnCl(CO)4", "note": "ωB97M-V lies 0.57 eV outside the other functionals' range for this value, so the main value is unsure. In smaller compounds of transition metals where it did so, CCSD(T) usually lay towards the others. In r²SCAN-D4 the adiabatic ionisation energy is above the vertical one, by up to 0.28 eV in electronic energy, which a method's own lowest structures and states couldn't give. These are single points on ωB97X-D3(BJ)'s, so at least one of the two values is poor there.", "ωB97M-V": 7.27, "PBE0-D3(BJ)": 7.84, "r²SCAN-D4": 9.1, "B2GP-PLYP-D3(BJ)": 8.47}, {"member": "MnCl(CO)5", "note": "The methods disagree on the spin of MnCl(CO)5⁺: the sextet is lower in ωB97M-V, by up to 0.03 eV. The relaxed MnCl(CO)5⁺ is taken as the doublet in every method. The double hybrid lies 0.75 eV outside the other functionals' range for this value. Either side may be wrong, as where one determinant describes a species badly.", "ωB97M-V": 8.24, "PBE0-D3(BJ)": 8.52, "r²SCAN-D4": 8.82, "B2GP-PLYP-D3(BJ)": 9.57}], "agreement": {"margin": 0.05, "all methods": {"on_each_member's_sign": {"agree": 6, "disagree": 0}, "on_each_pair's_order": {"agree": 9, "disagree": 5, "too_close_to_tell": 1}}, "PBE0-D3(BJ) against ωB97M-V": {"on_each_member's_sign": {"agree": 6, "disagree": 0}, "on_each_pair's_order": {"agree": 13, "disagree": 0, "too_close_to_tell": 2}, "mean_difference": 0.295, "mean_absolute_difference_as_percent_of_the_mean_size": 4.0, "mean_absolute_difference_in_changes_between_members_as_percent_of_their_mean_size": 31.5}, "r²SCAN-D4 against ωB97M-V": {"on_each_member's_sign": {"agree": 6, "disagree": 0}, "on_each_pair's_order": {"agree": 9, "disagree": 5, "too_close_to_tell": 1}, "mean_difference": 0.852, "mean_absolute_difference_as_percent_of_the_mean_size": 11.6, "mean_absolute_difference_in_changes_between_members_as_percent_of_their_mean_size": 119.8}, "B2GP-PLYP-D3(BJ) against ωB97M-V": {"on_each_member's_sign": {"agree": 6, "disagree": 0}, "on_each_pair's_order": {"agree": 12, "disagree": 3}, "mean_difference": 0.503, "mean_absolute_difference_as_percent_of_the_mean_size": 9.3, "mean_absolute_difference_in_changes_between_members_as_percent_of_their_mean_size": 133.1}, "CCSD(T) against ωB97M-V": {"on_each_member's_sign": {"agree": 4, "disagree": 0}, "on_each_pair's_order": {"agree": 4, "disagree": 2}, "mean_difference": 0.075, "mean_absolute_difference_as_percent_of_the_mean_size": 3.3, "mean_absolute_difference_in_changes_between_members_as_percent_of_their_mean_size": 71.1}}}, {"quantity": "the adiabatic electron affinity, in eV", "methods_and_checks": ["Single points in PySCF, in a triple-zeta basis with diffuse functions (quadruple zeta for CCSD(T)), on ωB97X-D3(BJ) structures, with a shared spin–orbit shift and, unless the value is vertical, zero-point energy. A member may never have been made. Each ion has the lowest form that any start reached. Other isomers weren't searched for, and may lie lower. The check that follows covers only the members that are marked as within it. On 36 measured adiabatic electron affinities of transition metals' compounds (mostly oxides and carbonyls, with only two halides), ωB97M-V is off by a mean of 0.20 eV (9.8%), which passes the limit of 12% that was set beforehand, as do its trends."], "members": [{"member": "MnCl", "ωB97M-V": 1.54, "PBE0-D3(BJ)": 1.21, "r²SCAN-D4": 1.11, "B2GP-PLYP-D3(BJ)": 1.36, "CCSD(T)": 1.41}, {"member": "MnCl(CO)", "note": "In ωB97M-V the relaxed MnCl(CO)⁻ is 0.11 eV higher than at the neutral's structure, so it isn't that method's lowest form. In the reference determinant of CCSD(T), MnCl(CO) is a mixture of spins (⟨S²⟩ is 6.62, against 6.00 for a pure quintet), which makes CCSD(T) and B2GP-PLYP-D3(BJ) less sure. Its own record has more doubts.", "ωB97M-V": 1.09, "PBE0-D3(BJ)": 1.22, "r²SCAN-D4": 1.46, "B2GP-PLYP-D3(BJ)": 1.05, "CCSD(T)": 1.24}, {"member": "MnCl(CO)2", "note": "The methods disagree on the spin of MnCl(CO)2⁻: the doublet is lower in r²SCAN-D4 and B2GP-PLYP-D3(BJ), by up to 0.12 eV. The relaxed MnCl(CO)2⁻ is taken as the quartet in every method. In the reference determinant of B2GP-PLYP-D3(BJ), MnCl(CO)2 is a mixture of spins (⟨S²⟩ is 6.59, against 6.00 for a pure quintet), which makes B2GP-PLYP-D3(BJ) less sure. Its own record has more doubts.", "ωB97M-V": 1.57, "PBE0-D3(BJ)": 1.76, "r²SCAN-D4": 2.06, "B2GP-PLYP-D3(BJ)": 1.54, "CCSD(T)": 1.73}, {"member": "MnCl(CO)3", "note": "In the reference determinant of CCSD(T), MnCl(CO)3⁻ is a mixture of spins (⟨S²⟩ is 1.19, against 0.75 for a pure doublet), which makes CCSD(T) and B2GP-PLYP-D3(BJ) less sure.", "ωB97M-V": 1.88, "PBE0-D3(BJ)": 2.16, "r²SCAN-D4": 2.29, "B2GP-PLYP-D3(BJ)": 1.34, "CCSD(T)": 2.07}, {"member": "MnCl(CO)4", "note": "In the reference determinant of B2GP-PLYP-D3(BJ), MnCl(CO)4⁻ is a mixture of spins (⟨S²⟩ is 1.36, against 0.75 for a pure doublet), which makes B2GP-PLYP-D3(BJ) less sure.", "ωB97M-V": 2.09, "PBE0-D3(BJ)": 2.42, "r²SCAN-D4": 2.62, "B2GP-PLYP-D3(BJ)": 1.92}, {"member": "MnCl(CO)5", "note": "In the reference determinant of B2GP-PLYP-D3(BJ), MnCl(CO)5⁻ is a mixture of spins (⟨S²⟩ is 1.13, against 0.75 for a pure doublet), which makes B2GP-PLYP-D3(BJ) less sure.", "ωB97M-V": 1.19, "PBE0-D3(BJ)": 1.59, "r²SCAN-D4": 1.8, "B2GP-PLYP-D3(BJ)": 1.41}], "agreement": {"margin": 0.05, "all methods": {"on_each_member's_sign": {"agree": 6, "disagree": 0}, "on_each_pair's_order": {"agree": 9, "disagree": 4, "too_close_to_tell": 2}}, "PBE0-D3(BJ) against ωB97M-V": {"on_each_member's_sign": {"agree": 6, "disagree": 0}, "on_each_pair's_order": {"agree": 12, "disagree": 1, "too_close_to_tell": 2}, "mean_difference": 0.167, "mean_absolute_difference_as_percent_of_the_mean_size": 17.7, "mean_absolute_difference_in_changes_between_members_as_percent_of_their_mean_size": 61.1}, "r²SCAN-D4 against ωB97M-V": {"on_each_member's_sign": {"agree": 6, "disagree": 0}, "on_each_pair's_order": {"agree": 12, "disagree": 2, "too_close_to_tell": 1}, "mean_difference": 0.33, "mean_absolute_difference_as_percent_of_the_mean_size": 30.3, "mean_absolute_difference_in_changes_between_members_as_percent_of_their_mean_size": 81.1}, "B2GP-PLYP-D3(BJ) against ωB97M-V": {"on_each_member's_sign": {"agree": 6, "disagree": 0}, "on_each_pair's_order": {"agree": 10, "disagree": 2, "too_close_to_tell": 3}, "mean_difference": -0.123, "mean_absolute_difference_as_percent_of_the_mean_size": 12.6, "mean_absolute_difference_in_changes_between_members_as_percent_of_their_mean_size": 61.7}, "CCSD(T) against ωB97M-V": {"on_each_member's_sign": {"agree": 4, "disagree": 0}, "on_each_pair's_order": {"agree": 5, "disagree": 0, "too_close_to_tell": 1}, "mean_difference": 0.0925, "mean_absolute_difference_as_percent_of_the_mean_size": 10.4, "mean_absolute_difference_in_changes_between_members_as_percent_of_their_mean_size": 40.4}}}, {"quantity": "the peak of the total cross section for ionisation by electrons, in Å²", "methods_and_checks": ["The binary-encounter-Bethe (BEB) model, on PySCF's Hartree–Fock orbitals with its threshold moved to DFT's ionisation energy, or on G₀W₀'s levels from ωB97X-D3(BJ). Both have core potentials beyond Ne. On 1 measured peak cross section of a transition metal's compound, BEB on Hartree–Fock's levels is off by 0.30 Å² (2.0%), but that is too few to judge."], "members": [{"member": "MnCl", "BEB on Hartree–Fock's levels": 7.12, "BEB on G₀W₀'s levels": 7.56}, {"member": "MnCl(CO)", "note": "In the reference determinant of CCSD(T), MnCl(CO) is a mixture of spins (⟨S²⟩ is 6.62, against 6.00 for a pure quintet), which makes CCSD(T) and B2GP-PLYP-D3(BJ) less sure.", "BEB on Hartree–Fock's levels": 8.9, "BEB on G₀W₀'s levels": 10.3}, {"member": "MnCl(CO)2", "note": "In the reference determinant of B2GP-PLYP-D3(BJ), MnCl(CO)2 is a mixture of spins (⟨S²⟩ is 6.59, against 6.00 for a pure quintet), which makes B2GP-PLYP-D3(BJ) less sure.", "BEB on Hartree–Fock's levels": 11.1, "BEB on G₀W₀'s levels": 13.3}, {"member": "MnCl(CO)3", "BEB on Hartree–Fock's levels": 13.0, "BEB on G₀W₀'s levels": 15.6}, {"member": "MnCl(CO)4", "BEB on Hartree–Fock's levels": 15.8, "BEB on G₀W₀'s levels": 18.8}, {"member": "MnCl(CO)5", "BEB on Hartree–Fock's levels": 18.7, "BEB on G₀W₀'s levels": 21.8}], "agreement": {"BEB on G₀W₀'s levels against BEB on Hartree–Fock's levels": {"on_each_member's_sign": {"agree": 6, "disagree": 0}, "on_each_pair's_order": {"agree": 15, "disagree": 0}, "mean_difference": 2.12, "mean_absolute_difference_as_percent_of_the_mean_size": 17.1, "mean_absolute_difference_in_changes_between_members_as_percent_of_their_mean_size": 23.0}}}, {"quantity": "the mean static electronic polarisability, in Å³", "methods_and_checks": ["ωB97M-V without its VV10 term, in PySCF, with all electrons in x2c-TZVPPall and diffuse functions. The polarisability is the electronic part alone, from the dipole in small static fields. The check that follows covers only the members that are marked as within it. On 16 measured polarisabilities (of hydrides, halides, three metallocenes and OsO4), ωB97M-V is off by a mean of 0.31 Å³ (3.6%), which passes the limit of 6% that was set beforehand, as do its trends."], "members": [{"member": "MnCl", "ωB97M-V": 9.06}, {"member": "MnCl(CO)", "note": "It has no value, since the dipole didn't change linearly with the field. In the reference determinant of CCSD(T), MnCl(CO) is a mixture of spins (⟨S²⟩ is 6.62, against 6.00 for a pure quintet), which makes CCSD(T) and B2GP-PLYP-D3(BJ) less sure."}, {"member": "MnCl(CO)2", "note": "In the reference determinant of B2GP-PLYP-D3(BJ), MnCl(CO)2 is a mixture of spins (⟨S²⟩ is 6.59, against 6.00 for a pure quintet), which makes B2GP-PLYP-D3(BJ) less sure.", "ωB97M-V": 12.8}, {"member": "MnCl(CO)3", "ωB97M-V": 13.1}, {"member": "MnCl(CO)4", "ωB97M-V": 15.2}, {"member": "MnCl(CO)5", "ωB97M-V": 17.0}]}]}